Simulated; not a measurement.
{"formula": "Ba2YGaS5", "space_group": "Cmc2_1", "property": "Pockels effect", "method": {"name": "r²SCAN perturbation theory for χ⁽²⁾, the Raman tensors and the Born charges, and r²SCAN+rVV10 finite displacements for the vibrations at Γ, in a clamped cell at 0 K and at low optical frequency", "program": "The DFT code, with our own scripts for combining those by Veithen, Gonze and Ghosez's formula", "known_error": "In our tests on ten bulk crystals with gaps over 1.5 eV in r²SCAN, a main entry was typically 16% from the measured one and 0.6 to 1.3 times it, but three or four times off against films of AlN and GaN, and other entries were rougher."}, "notes": ["r is in Voigt's notation, with x, y and z along a, b and c. Symmetry gives the entries that aren't listed, and all change sign in the inverted crystal.", "Each largest value is over all polarisations of the light and directions of the field. The field's sense, which isn't given, is the one that makes r positive, and its parts' signs follow that.", "A field E changes the refractive index n by −n³rE/2.", "The remaining notes are on the crystal's structure and ground state.", "The gap in r²SCAN+rVV10 is typically 20 to 30% too narrow, by our tests."], "caution": "The crystal's structure or ground state is in some doubt; see the notes after the results.", "values": {"largest_r_pm_per_V": 2.23, "largest_n3r_pm_per_V": 24.7, "largest_n3r_over_the_permittivity_along_the_field_pm_per_V": 2.17, "of_the_largest_r": {"light_polarised": "at θ = 49° from z and φ = 90° from x", "field": "at θ = 42° from z and φ = 90° from x", "electrons_part_pm_per_V": 1.04, "ions_part_pm_per_V": 1.19, "clamped_permittivity_along_the_field": 11.4, "vibrations_that_give_most": [{"frequency_cm-1": 42, "part_pm_per_V": 0.52, "kinetic_energy": "37% on Ba, 32% on S, 16% on Y and 14% on Ga"}]}, "r_pm_per_V": {"r23": -1.84, "r42": -1.5, "r33": -1.44, "r13": 0.84, "r51": 0.58}, "electrons_parts_pm_per_V": {"r23": -0.78, "r42": -0.79, "r33": -0.59, "r13": 0.81, "r51": 0.88}, "ions_parts_pm_per_V": {"r23": -1.06, "r42": -0.71, "r33": -0.85, "r13": 0.04, "r51": -0.3}, "refractive_indices_for_light_polarised": {"along a": 2.328, "along b": 2.23, "along c": 2.226}}, "structure": {"cell": {"a": 4.029, "b": 18.018, "c": 12.892}, "sites": [["Ba", "4a", 0, 0.1187, 0], ["Ba", "4a", 0, 0.1297, 0.3578], ["Y", "4a", 0, 0.2034, 0.6577], ["Ga", "4a", 0, 0.4435, 0.2584], ["S", "4a", 0, 0.0424, 0.6608], ["S", "4a", 0, 0.2967, 0.0191], ["S", "4a", 0, 0.3185, 0.3067], ["S", "4a", 0, 0.3482, 0.6766], ["S", "4a", 0, 0.4978, 0.9095]], "relaxed_in": "r²SCAN+rVV10", "starting_structure": "a calculated one from the Alexandria database"}, "ground_state": {"method": "r²SCAN+rVV10", "program": "dft", "energy_above_hull_meV_per_atom": 21, "magnetic_order": "none"}, "notes_on_the_results": {"notes": ["The electrons' response keeps r²SCAN's own gap, which is about 2.0 eV on its k-mesh, though a mesh can miss the band edges. The cell is clamped, as above its acoustic resonances, so the part that a piezoelectric strain adds is left out.", "The product n³r is largest for about the same light and field as r.", "The ratio of n³r to the clamped permittivity along the field is largest for about the same light and field as r.", "The remaining notes are on the crystal's structure and ground state.", "The crystal lies 21 meV per atom above another structure of this formula, one built by analogy with a form of Ba₂YGaSe₅, in space group P-1."]}, "run_times": {"this_property": ["r²SCAN DFPT Raman tensors and χ⁽²⁾ with their ground state (18 atoms, 20 k-points, 160-point k-mesh for the density and further k-points of its own for the field's response): 6.0 min on 16 vCPUs (Intel Xeon).", "r²SCAN+rVV10 finite-difference Γ-point phonons with their ground state (18 atoms, 40 k-points): 2.1 min on 16 vCPUs (AMD EPYC).", "r²SCAN DFPT permittivity and Born charges with their ground state (18 atoms, 40 k-points, further k-points of its own for the field's response): 50 s on 16 vCPUs (Intel Xeon).", "Together these used 2.4 vCPU-hours."]}}